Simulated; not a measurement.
{"formula": "LaMoO4Cl", "space_group": "P2_1/c", "property": "effective masses", "method": {"name": "r²SCAN without spin–orbit coupling or phonons, as the bare bands' conductivity masses, averaged over each edge's carriers at 300 K", "program": "The DFT code and BoltzTraP2 26.3.1"}, "notes": ["A carrier's mass is the harmonic mean over directions.", "The distance to the next band is the least at one k-point, among the states within 0.1 eV of the edge.", "Values are capped at 50 mₑ. A heavier mass is only rough, and the interpolation's noise can make it far too light.", "The remaining notes are on the crystal's structure and ground state.", "In a wide-gap oxide of Ti, V, Nb, Ta, Mo or W, the gap in r²SCAN is typically 0 to 15% below the measured edge of absorption, by our tests."], "caution": "Some of these results are doubtful; see the notes after them.", "structure": {"cell": {"a": 19.237, "b": 5.837, "c": 8.022, "beta": 90.04}, "sites": [["La", "4e", 0.1045, 0.199, 0.1273], ["La", "4e", 0.3956, 0.7002, 0.3781], ["Mo", "4e", 0.1789, 0.7477, 0.4127], ["Mo", "4e", 0.3212, 0.2435, 0.6618], ["O", "4e", 0.1332, 0.0175, 0.4012], ["O", "4e", 0.1357, 0.0101, 0.8462], ["O", "4e", 0.1728, 0.6857, 0.6282], ["O", "4e", 0.2321, 0.2402, 0.6205], ["O", "4e", 0.2681, 0.7337, 0.8741], ["O", "4e", 0.327, 0.1841, 0.8777], ["O", "4e", 0.3641, 0.5182, 0.651], ["O", "4e", 0.3673, 0.5095, 0.0969], ["Cl", "4e", 0.0117, 0.7393, 0.6244], ["Cl", "4e", 0.4882, 0.2401, 0.8727]], "relaxed_in": "r²SCAN", "starting_structure": "a calculated one from the Materials Project"}, "values": {"electron_mass_mₑ": 3.6, "electron_masses_by_direction_mₑ": {"along c": 1.8, "along b": 3.8, "along a": "over 50"}, "electron_density_of_states_mass_mₑ": 4.9, "effective_density_of_conduction_states_at_300_K_per_cm3": 2.8e+20, "conduction_bottom_at": "Γ", "distance_to_the_next_conduction_band_eV": 0.0, "hole_mass_mₑ": 1.9, "hole_masses_by_direction_mₑ": {"along b": 0.93, "along c": 1.9, "along a": "over 50"}, "hole_density_of_states_mass_mₑ": 2.4, "effective_density_of_valence_states_at_300_K_per_cm3": 9.2e+19, "valence_top_at": "Γ", "distance_to_the_next_valence_band_eV": 0.02}, "ground_state": {"method": "r²SCAN", "program": "dft", "energy_above_hull_meV_per_atom": 0, "magnetic_order": "none"}, "notes_on_the_results": {"notes": ["Electrons, whose edge lies at Γ: 1.77 mₑ along c, 3.78 along b and 550 along a, with a harmonic mean of 3.61. Their density-of-states mass, with all bands and valleys, is 4.94 mₑ. At the edge's own wavevector, the next band lies 0.01 eV higher. Among the states within 0.1 eV of the edge, that vertical distance falls to zero.", "Holes, whose edge lies at Γ: 0.93 mₑ along b, 1.88 along c and 1100 along a, with a harmonic mean of 1.87. Their density-of-states mass, with all bands and valleys, is 2.38 mₑ. At the edge's own wavevector, the next band lies 0.03 eV lower. Among the states within 0.1 eV of the edge, that vertical distance falls to about 0.02 eV.", "The remaining notes are on the crystal's structure and ground state.", "Learned potentials relaxed some other structures of this formula and put them higher, and DFT didn't calculate them, so one may still be lower."], "on_the_method": {"known_error": "We have no test on bands as narrow as its electrons', whose masses depend strongly on the functional, and whose real carriers often hop as small polarons, while in our tests the holes' masses of nine semiconductors were 13% off HSE06's."}}, "run_times": {"this_property": ["r²SCAN single point with band energies, 5 runs (56 atoms, 12 k-points): from 21 s (bands at 21 k-points) to 2.6 min (bands at 320 k-points) on 16 vCPUs (AMD EPYC), summing to 8.3 min.", "BoltzTraP2, band interpolation and Boltzmann transport (56 atoms, 16 bands, 377 irreducible k-points): 4 s on 4 vCPUs (Intel Xeon).", "Together these used 2.2 vCPU-hours."]}}